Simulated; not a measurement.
{"formula": "LaNi4Rh", "space_group": "Cmmm", "property": "Bader charges", "method": {"name": "r²SCAN, with Bader's analysis of the density", "program": "our DFT code", "known_error": "In our tests on over 100 crystals, our DFT code's and VASP's mean charges of an element differed by 0.01 e in the median, and by about 0.3 e at most, in perchlorates, where our DFT code's match a calculation with all the electrons."}, "notes": ["A Bader charge is not an oxidation state: in a salt it's usually smaller, and in an alloy it also counts how the atoms share the space.", "Our own script averages the atoms' charges, and gives any maximum of the density on a bond between two like atoms of a non-metal or metalloid to those atoms.", "Electrons between the atoms, as in an electride, count as an atom's unless the density has a maximum there.", "The remaining notes are on the crystal's structure and ground state.", "r²SCAN can give a metal moments that are too large, or that the real one lacks, and can choose the wrong order."], "structure": {"cell": {"a": 4.885, "b": 9.048, "c": 3.984}, "sites": [["La", "2a", 0, 0, 0], ["Ni", "4f", 0.25, 0.25, 0.5], ["Ni", "4i", 0, 0.3186, 0], ["Rh", "2c", 0.5, 0, 0.5]], "relaxed_in": "r²SCAN", "starting_structure": "a calculated one from the Materials Project"}, "values": {"mean_charges_e": {"La": 1.5, "Ni": -0.21, "Rh": -0.67}, "mean_basin_volumes_Å3": {"La": 19.2, "Ni": 12.6, "Rh": 18.3}}, "ground_state": {"method": "r²SCAN", "program": "our DFT code", "energy_above_hull_meV_per_atom": 6, "magnetic_order": "ferromagnetic"}, "run_times": {"this_property": ["Our DFT code, r²SCAN single point with Bader charges (6 atoms, 960 k-points, spin-polarised): 1.7 min on 4 vCPUs (AMD EPYC)."]}}